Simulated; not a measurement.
{"layers_of": "CH", "formula": "CH", "series": "Only the coverage changes.", "face": "β-Mo₂N(001)", "about": "Part of a network of reactions for the thermal atomic layer deposition of Mo2N on itself. The slab was cut from the crystal at rev-vdW-DF2's lattice (a = 4.244, c = 7.987 Å), and is 10.3 Å thick, with its lowest 67% of atoms held and Mo and N outermost. In rev-vdW-DF2 it had the lowest surface energy of 12 endings with the film's own formula, of 8 low-index faces that aren't polar, each in its smallest cell. In rev-vdW-DF2's tests of this slab with Cl, CO and an adatom, a finer k-mesh than the energies' moved an energy of adsorption by up to 0.03 eV (1.3%), a wider cell (where the site was the same) by 0.01 eV (0.4%), and more held layers by 0.01 eV (0.6%), where the percentages are of those energies' mean size. In rev-vdW-DF2 3.5% of the bulk crystal's phonon modes are imaginary, down to 125i cm⁻¹, so it may distort, though this slab didn't. By that functional's static energies this ending would take up more N wherever the film is stable, so a lone fragment here binds to a face that would probably be partly covered. Vibrations are taken on a rigid slab, so by the reduced mass the stretch of a bond to one of its N, other than H's, can be a quarter or more too low. The film is taken to be this form of the crystal, though it may grow in another, or be amorphous.", "method": "Plane-wave PAW DFT in our DFT code. rev-vdW-DF2 made the structures and vibrations, from starts that learned potentials proposed, and r²SCAN+rVV10, optB88-vdW and RPBE are single points on those structures. optB88-vdW is close kin to rev-vdW-DF2, so their agreement shows little. RPBE has no dispersion, so it binds large fragments too weakly, to the slab and to each other. A star marks what is adsorbed. Energies are electronic, with no zero-point energy unless they say so. PET-MAD ran with D3 dispersion. The slab is Mo72N36, with its lowest 72 atoms held, in a cell of 1.08 nm² by 27.5 Å, with a dipole correction. Its k-mesh is 2×2 shifted for structures and 3×3 shifted for energies, which are extrapolated from a Gaussian smearing of 0.2 eV. Each energy had a search for lower electronic states. rev-vdW-DF2's also tested for a magnet, and the other methods have spin only where it found one. Each layer is the lowest that was found with every copy whole and touching the slab, and with no atom of the slab over about 1.8 Å from its site. It has to repeat with the cell, so an order that doesn't fit is missed. Copies may not come within bonding distance, of about 1.25 single bonds, except by metal, Si or B atoms, or as bare P. Nothing here tests a layer against breaking up, or against a compound of the film.", "known_errors": ["Against 9 binding energies of H, O and small molecules on Ru, Rh and Ir, derived from measurements, the mean absolute error was 0.33 eV (29% of the mean size) in rev-vdW-DF2, 0.49 (43%) in r²SCAN+rVV10, 0.33 (29%) in optB88-vdW and 0.29 (25%) in RPBE. In rev-vdW-DF2, all of them were too strong. RPBE's error is mostly that of NH₃ and two alkanes, which it binds too weakly or not at all. In rev-vdW-DF2, 7 differences between them of over 0.2 eV (0.61 on average) were 25% off, and 100% had the right sign. So rev-vdW-DF2 missed our pass mark (0.2 eV and 25%, with differences under 50% off and 85% right in sign). Trends between faces are barely tested. No measured case had a halogen, a precursor or a large ligand, or was on Mo or a compound.", "Against the 7 densest layers seen in vacuum on Ru and Rh, the mean absolute error was 0.10 of a layer (17% of the mean size) in rev-vdW-DF2, 0.14 (23%) in r²SCAN+rVV10, 0.10 (17%) in optB88-vdW and 0.08 (14%) in RPBE. Ours end where one more molecule binds by under 30 kT, partly at assumed temperatures, and Cl's and Br's were 56% and 31% too dense in rev-vdW-DF2, though slow sticking may limit the measured ones. Against 2 measured falls of binding with coverage on Ru, the mean absolute error was 0.18 eV (41% of the mean size) in rev-vdW-DF2, 0.15 (34%) in r²SCAN+rVV10, 0.18 (40%) in optB88-vdW and 0.07 (16%) in RPBE. So rev-vdW-DF2 met our pass mark (20% in the layers, and 0.2 eV and 50% in the falls). No measured case was of a large ligand, or on Mo or a compound.", "For 42 random fragments and faces, a search twice as long from another seed differed by 0.010 eV a copy on average over 216 counts (4% of their mean change with coverage), and 0.24 at worst, where no atom of the slab had moved by over 0.8 Å. Where one had, it was 0.037 eV a copy on average over 69 counts (11% of their mean change with coverage), and 0.23 at worst.", "In 54 random cases with no spin in the narrower cells, VASP's r²SCAN+rVV10 gave the changes in a copy's mean energy with coverage within 0.011 eV of this program's on average (2.4% of their mean size), and 0.05 eV at worst."], "search": "At each count the learned potential PET-MAD began 80 to 112 relaxations, of ordered and random arrangements and of changes to the lowest. Another learned potential also ranked the lowest, with short anneals. DFT relaxed up to 4 of each count, and a lower one may exist.", "reaction": "CH4(g) → CH* + 1.5 H2(g)", "how_to_read": "A further copy's energy is the mean for those added since the row before. Structures have z from the clean slab's highest atom. Distances between copies leave out H. Only the last listed copy vibrates, with everything else still, and it needn't be a typical one.", "clean_face_in_rev-vdW-DF2": {"sides_Å": [[12.0, 0.0], [-3.0, 9.0]], "repeats_of_its_smallest_cell": 6, "work_function_eV": 4.15, "highest_atoms_Å": "Mo 4.51 4.50 -2.17; Mo 7.51 1.50 -2.17; Mo -1.49 4.50 -2.17; Mo 1.51 1.50 -2.17; Mo 1.51 7.50 -2.16; Mo 7.51 7.50 -2.17; N 6.01 6.00 -2.27; N 9.01 3.00 -2.27; N 0.01 6.00 -2.27; N 3.01 3.00 -2.27; N 6.01 0.00 -2.26; N 0.01 0.00 -2.27; Mo 7.51 4.50 -2.06; Mo 10.51 1.50 -2.06; Mo 1.51 4.50 -2.06; Mo 4.51 1.50 -2.06; Mo 4.51 7.50 -2.06; Mo -1.49 7.50 -2.06; Mo 6.01 3.00 -0.35; Mo 9.01 0.00 -0.34; Mo 0.01 3.00 -0.35; Mo 3.01 0.00 -0.35; Mo 3.01 6.00 -0.34; Mo 9.01 6.00 -0.34; N 4.51 4.50 0.00; N 7.51 1.50 0.00; N -1.49 4.50 0.00; N 1.51 1.50 0.00; N 1.51 7.50 0.00; N 7.51 7.50 0.00; Mo 6.01 6.00 -0.27; Mo 9.01 3.00 -0.27; Mo 0.01 6.00 -0.27; Mo 3.01 3.00 -0.27; Mo 6.01 0.00 -0.27; Mo 0.01 0.00 -0.27"}, "layers": [{"copies": 1, "per_nm²": 0.9, "each_further_copy_eV": {"rev-vdW-DF2": 0.33, "r²SCAN+rVV10": 0.44, "optB88-vdW": 0.38, "RPBE": 0.78, "range": "0.45 eV, 93% of their mean size (0.11 eV without RPBE)", "signs": "agree"}, "in_rev-vdW-DF2": {"copies_by_their_bonds": {"C to 4 Mo": 1}, "bonds_to_the_slab_Å": {"C–Mo": "2.21 to 2.23"}, "mean_bader_charge_e": -1.0, "work_function_eV": 4.1, "largest_move_of_a_slab_atom_Å": 0.16, "the_last_copy's_wavenumbers_cm-1": "377 438 447 597 660 2811", "structure_Å": "C 1.51 4.50 0.75; H 1.51 4.50 1.87"}}, {"copies": 4, "per_nm²": 3.7, "each_further_copy_eV": {"rev-vdW-DF2": 0.62, "r²SCAN+rVV10": 0.72, "optB88-vdW": 0.67, "RPBE": 1.11, "range": "0.49 eV, 63% of their mean size (0.10 eV without RPBE)", "signs": "agree"}, "mean_of_all_copies_eV": {"rev-vdW-DF2": 0.55, "r²SCAN+rVV10": 0.65, "optB88-vdW": 0.6, "RPBE": 1.03}, "in_rev-vdW-DF2": {"copies_by_their_bonds": {"C to 4 Mo": 3, "C to 5 Mo": 1}, "bonds_to_the_slab_Å": {"C–Mo": "2.12 to 2.51"}, "to_the_nearest_other_copy_Å": "4.13 to 4.19", "mean_bader_charge_e": -1.05, "work_function_eV": 3.82, "largest_move_of_a_slab_atom_Å": 0.23, "the_last_copy_is_bonded": "C to 4 Mo", "the_last_copy's_wavenumbers_cm-1": "317 395 475 538 561 2741", "structure_Å": "C 7.54 4.52 0.74; H 7.57 4.56 1.86; C 4.45 1.58 0.35; H 4.28 1.81 1.44; C 1.49 4.52 0.75; H 1.47 4.53 1.87; C -1.46 7.40 0.57; H -1.43 7.30 1.69"}}, {"copies": 6, "per_nm²": 5.6, "each_further_copy_eV": {"rev-vdW-DF2": 0.96, "r²SCAN+rVV10": 1.05, "optB88-vdW": 0.98, "RPBE": 1.54, "range": "0.58 eV, 51% of their mean size (0.09 eV without RPBE)", "signs": "agree"}, "mean_of_all_copies_eV": {"rev-vdW-DF2": 0.69, "r²SCAN+rVV10": 0.78, "optB88-vdW": 0.72, "RPBE": 1.2}, "in_rev-vdW-DF2": {"copies_by_their_bonds": {"C to 4 Mo": 4, "C to 5 Mo": 2}, "bonds_to_the_slab_Å": {"C–Mo": "2.15 to 2.36"}, "to_the_nearest_other_copy_Å": "4.03 to 4.35", "mean_bader_charge_e": -1.08, "work_function_eV": 3.65, "largest_move_of_a_slab_atom_Å": 0.26, "the_last_copy_is_bonded": "C to 4 Mo", "the_last_copy's_wavenumbers_cm-1": "371 442 482 588 641 2779", "structure_Å": "C 7.51 4.50 0.03; H 7.51 4.50 1.14; C 4.48 1.38 0.68; H 4.40 1.24 1.79; C 1.51 4.50 0.03; H 1.51 4.50 1.14; C 4.55 7.62 0.68; H 4.62 7.77 1.79; C 10.48 1.38 0.68; H 10.41 1.24 1.79; C -1.46 7.62 0.68; H -1.38 7.76 1.79"}}, {"copies": 7, "per_nm²": 6.5, "mean_of_all_copies_eV": {"rev-vdW-DF2": 0.83, "r²SCAN+rVV10": 0.92, "optB88-vdW": 0.87, "RPBE": 1.33}, "in_rev-vdW-DF2": {"copies_by_their_bonds": {"C to 5 Mo": 3, "C to 4 Mo": 3, "C to 2 Mo and 1 N": 1}, "bonds_to_the_slab_Å": {"C–Mo": "2.09 to 2.40", "C–N": "1.37"}, "to_the_nearest_other_copy_Å": "2.73 to 4.12", "mean_bader_charge_e": -0.94, "work_function_eV": 3.89, "largest_move_of_a_slab_atom_Å": 1.41, "the_last_copy_is_bonded": "C to 4 Mo", "the_last_copy's_wavenumbers_cm-1": "373 434 512 649 702 2777", "structure_Å": "C 1.66 4.53 0.08; H 1.83 4.43 1.18; C 4.49 7.56 0.78; H 4.48 7.58 1.90; C 4.49 1.38 0.73; H 4.42 1.31 1.84; C 10.46 1.45 0.21; H 10.60 1.05 1.25; C 7.40 4.46 0.12; H 7.14 4.63 1.20; C -2.08 4.56 1.16; H -2.60 4.00 1.98; C -1.41 7.49 0.63; H -1.38 7.55 1.75"}}, {"copies": 8, "per_nm²": 7.4, "mean_of_all_copies_eV": {"rev-vdW-DF2": 1.02, "r²SCAN+rVV10": 1.11, "optB88-vdW": 1.06, "RPBE": 1.51}, "in_rev-vdW-DF2": {"copies_by_their_bonds": {"C to 5 Mo": 3, "C to 4 Mo": 3, "C to 2 Mo and 1 N": 2}, "bonds_to_the_slab_Å": {"C–Mo": "2.10 to 2.43", "C–N": "1.37 to 1.39"}, "to_the_nearest_other_copy_Å": "2.61 to 3.87", "mean_bader_charge_e": -0.81, "work_function_eV": 3.91, "largest_move_of_a_slab_atom_Å": 1.42, "the_last_copy_is_bonded": "C to 2 Mo and 1 N", "the_last_copy's_wavenumbers_cm-1": "321 413 537 853 1064 2628", "structure_Å": "C 10.47 1.47 0.21; H 10.63 1.05 1.24; C 4.47 1.21 0.72; H 4.40 1.17 1.83; C 1.69 4.53 0.04; H 1.84 4.57 1.14; C 7.42 4.53 0.12; H 7.09 4.40 1.18; C 4.49 7.63 0.76; H 4.50 7.62 1.88; C 4.41 3.78 1.15; H 4.38 4.09 2.21; C -1.44 7.46 0.68; H -1.43 7.53 1.80; C 9.94 4.56 1.15; H 9.41 3.94 1.93"}}, {"copies": 10, "per_nm²": 9.3, "mean_of_all_copies_eV": {"rev-vdW-DF2": 1.32, "r²SCAN+rVV10": 1.41, "optB88-vdW": 1.36, "RPBE": 1.82}, "in_rev-vdW-DF2": {"copies_by_their_bonds": {"C to 5 Mo": 4, "C to 2 Mo and 1 N": 3, "C to 4 Mo": 2, "C to 3 Mo and 1 N": 1}, "bonds_to_the_slab_Å": {"C–Mo": "2.11 to 2.68", "C–N": "1.36 to 1.39"}, "to_the_nearest_other_copy_Å": "2.54 to 3.40", "mean_bader_charge_e": -0.65, "work_function_eV": 3.89, "largest_move_of_a_slab_atom_Å": 1.45, "the_last_copy_is_bonded": "C to 2 Mo and 1 N", "the_last_copy's_wavenumbers_cm-1": "437 527 624 816 1046 2968", "structure_Å": "C 10.54 3.91 1.13; H 10.47 4.31 2.14; C 0.95 7.57 1.13; H 0.45 6.95 1.93; C 4.48 1.32 0.76; H 4.48 1.32 1.87; C 4.62 7.65 0.10; H 4.66 7.40 1.19; C 10.54 1.40 0.75; H 10.58 1.33 1.86; C -1.54 7.57 0.19; H -1.75 7.16 1.22; C 7.48 4.35 0.08; H 7.45 4.02 1.16; C 7.53 6.62 1.55; H 7.63 6.68 2.64; C 1.53 4.47 0.15; H 1.79 4.25 1.22; C 4.44 3.92 1.01; H 4.44 4.16 2.08"}}, {"copies": 12, "per_nm²": 11.1, "mean_of_all_copies_eV": {"rev-vdW-DF2": 1.48, "r²SCAN+rVV10": 1.58, "optB88-vdW": 1.52, "RPBE": 1.97}, "in_rev-vdW-DF2": {"copies_by_their_bonds": {"C to 2 Mo and 1 N": 6, "C to 5 Mo": 4, "C to 4 Mo": 2}, "bonds_to_the_slab_Å": {"C–Mo": "2.10 to 2.45", "C–N": "1.36 to 1.45"}, "to_the_nearest_other_copy_Å": "2.62 to 3.01", "mean_bader_charge_e": -0.54, "work_function_eV": 4.02, "largest_move_of_a_slab_atom_Å": 1.34, "the_last_copy_is_bonded": "C to 2 Mo and 1 N", "the_last_copy's_wavenumbers_cm-1": "388 518 633 828 1054 2958", "structure_Å": "C 1.45 7.05 1.17; H 1.38 7.67 2.08; C 7.96 7.45 0.93; H 7.51 7.44 1.94; C 10.56 3.75 1.24; H 10.49 3.32 2.25; C 10.58 1.42 0.02; H 10.70 1.25 1.11; C 4.41 1.50 0.06; H 4.10 1.13 1.09; C 7.52 4.56 0.21; H 7.33 5.08 1.18; C 1.49 4.57 0.09; H 1.50 4.11 1.12; C 8.20 1.45 1.27; H 8.65 1.78 2.23; C 4.45 7.67 0.74; H 4.52 7.61 1.85; C 4.79 3.80 1.48; H 4.55 3.46 2.50; C -1.34 7.58 0.81; H -1.37 7.62 1.91; C 1.40 1.18 0.85; H 1.57 1.50 1.89"}}, {"copies": 14, "per_nm²": 13.0, "mean_of_all_copies_eV": {"rev-vdW-DF2": 1.65, "r²SCAN+rVV10": 1.78, "optB88-vdW": 1.7, "RPBE": 2.14}, "in_rev-vdW-DF2": {"copies_by_their_bonds": {"C to 2 Mo and 1 N": 6, "C to 5 Mo": 4, "C to 1 Mo and 1 N": 1, "C to 4 Mo": 1, "C to 5 Mo; H to 1 Mo": 1, "C to 3 Mo and 1 N": 1}, "bonds_to_the_slab_Å": {"C–Mo": "2.06 to 2.42", "C–N": "1.32 to 1.43", "H–Mo": "2.04"}, "to_the_nearest_other_copy_Å": "2.39 to 2.81", "mean_bader_charge_e": -0.44, "work_function_eV": 3.77, "largest_move_of_a_slab_atom_Å": 1.49, "the_last_copy_is_bonded": "C to 2 Mo and 1 N", "the_last_copy's_wavenumbers_cm-1": "417 540 676 837 1100 2912", "structure_Å": "C 8.86 2.20 1.94; H 8.53 2.61 2.91; C 10.65 3.96 1.14; H 10.67 4.49 2.10; C 6.69 1.21 1.33; H 6.26 1.36 2.33; C 4.01 5.60 1.65; H 4.32 6.05 2.61; C -1.40 7.49 0.84; H -1.47 7.58 1.94; C 4.49 7.59 0.12; H 5.02 7.69 1.09; C 4.39 1.58 0.15; H 4.00 1.43 1.19; C 10.59 1.26 0.09; H 10.70 0.87 1.13; C 1.55 4.54 0.05; H 1.11 4.11 1.02; C 1.27 1.38 0.92; H 1.68 1.62 1.91; C 1.26 6.69 1.65; H 1.53 6.63 2.72; C 7.63 4.49 0.05; H 7.76 4.95 1.07; C 7.94 7.49 0.92; H 7.68 7.39 1.99; C 5.64 3.86 1.59; H 6.14 4.10 2.55"}}], "denser_layers": "With 15 copies PET-MAD's relaxations left no such layer: two copies came within bonding distance (32 starts). DFT didn't try that count. So the last row is where the search ended, and a real layer may saturate before or after it.", "unevenness": "In rev-vdW-DF2 these counts lie above patches of a thinner and a denser layer: 10 (0.25 eV a cell). Either the copies gather into islands, or the denser layer rebuilds the face, or the cell or the search missed a lower arrangement.", "whether_the_methods_agree_on_further_copies": {"margin_eV": 0.05, "on_each_member's_sign": {"agree": 3, "disagree": 0}, "on_each_pair's_order": {"agree": 3, "disagree": 0}}, "doubts": ["Some of these results are doubtful; see the notes after them."], "notes_on_the_results": {"doubts": ["With 8, 10, 12, 14 in the cell, the vibrating copy is bonded to a light atom of the slab, which is held still. By the reduced mass that can put the bond's stretch a quarter or more too low.", "With 7, 8, 10, 12, 14 in the cell, atoms of the slab move by up to 1.5 Å, which the listed structures don't show. So those energies include a lifting of atoms or a rebuilding of the face, which wasn't searched for itself. They can lie several eV a cell above the lowest, so no further copy's energy is listed between such a row and the next."]}, "run_times": ["a search for a fragment's layers with the learned potential PET-MAD (144 atoms): 4,220 s on 16 vCPUs (AMD EPYC).", "anneals by molecular dynamics, and relaxations with a learned potential, and not DFT, 8 runs (110 to 136 atoms): 102 to 138 s each on one shared H100.", "relaxations with a learned potential, and not DFT, 8 runs (110 to 136 atoms): 2 s each on one shared H100.", "rev-vdW-DF2 relaxation of a slab in our DFT code, 30 runs (108 to 136 atoms): 56 to 708 s each on 16 vCPUs (AMD EPYC, Intel Xeon).", "rev-vdW-DF2 single point on a slab in our DFT code, with a search for lower electronic states, 10 runs (108 to 136 atoms): 31 to 2,948 s each on 16 vCPUs (AMD EPYC, Intel Xeon).", "r²SCAN+rVV10 single point on a slab in our DFT code, with a search for lower electronic states, 9 runs (108 to 136 atoms): 197 to 867 s each on 16 vCPUs (AMD EPYC, Intel Xeon).", "optB88-vdW single point on a slab in our DFT code, with a search for lower electronic states, 9 runs (108 to 136 atoms): 79 to 250 s each on 16 vCPUs (AMD EPYC, Intel Xeon).", "RPBE single point on a slab in our DFT code, with a search for lower electronic states, 9 runs (108 to 136 atoms): 59 to 176 s each on 16 vCPUs (AMD EPYC, Intel Xeon).", "rev-vdW-DF2 force constants of an adsorbate by finite differences in our DFT code, 8 runs (110 to 136 atoms): 219 to 779 s each on 16 vCPUs (AMD EPYC, Intel Xeon)."]}